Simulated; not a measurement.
{"formula": "NiFe(PO4)2", "space_group": "R3", "property": "surface energy and work function", "of": {"face": "(1 0 -1 1)", "terminations": ["O (out of PO2), with O at 1.19 Å, P at 1.36 Å, NiO (out of NiO2) at 1.65 Å, O at 2.35 Å, O at 2.48 Å, Fe at 2.67 Å, O at 2.97 Å and PO at 3.42 Å beneath it as cut", "O, with O at 1.16 Å, P at 1.36 Å, O (out of NiO2) at 1.65 Å, O at 2.27 Å, O at 2.49 Å, Fe at 2.60 Å, O at 2.80 Å, PO (out of PO2) at 3.32 Å and O at 3.70 Å beneath it as cut"]}, "method": {"name": "r²SCAN on a slab", "program": "dft"}, "notes": ["The cut isn't flat, but goes round some atoms.", "The cut breaks 9.9 Ni–O (1.91 to 2.11 Å) and 8.3 Fe–O (2.02 to 2.04 Å) bonds per nm², for the two new faces together.", "The slab's two sides differ, so its energy and stress are their means, and any pair of numbers is in the order of the terminations.", "In r²SCAN+U (U = 2.4 eV on Ni and 2.5 eV on Fe) the crystal has a gap of 0.30 eV. Here it's relaxed and cut without the U, which our slabs keep only for closed shells, or for magnets with a clear gap. The slab's d or f electrons may still have settled in other orbitals than the crystal's, which isn't checked directly.", "The slab is bare and stoichiometric. A learned potential (PET-OMat) chose its cut and starting positions, from which r²SCAN relaxed it, with its middle held.", "The remaining notes are on the crystal's structure and ground state.", "Without a U, r²SCAN can turn an insulating oxide or halide with moments into a metal.", "r²SCAN can give a metal moments that are too large, or that the real one lacks, and can choose the wrong order."], "caution": "Some of these results are doubtful; see the notes after them.", "values": {"mean_surface_energy_J_per_m2": null, "work_function_eV": null}, "structure": {"cell": {"a": 8.447, "c": 20.171}, "sites": [["Ni", "3a", 0, 0, 0], ["Ni", "3a", 0, 0, 0.1408], ["Ni", "3a", 0, 0, 0.5015], ["Fe", "3a", 0, 0, 0.3574], ["Fe", "3a", 0, 0, 0.6444], ["Fe", "3a", 0, 0, 0.8588], ["P", "9b", 0.0021, 0.7036, 0.7528], ["P", "9b", 0.0422, 0.3778, 0.9157], ["O", "9b", 0.0327, 0.1911, 0.9262], ["O", "9b", 0.0167, 0.1998, 0.3118], ["O", "9b", 0.003, 0.8283, 0.4268], ["O", "9b", 0.0002, 0.8017, 0.8152], ["O", "9b", 0.1354, 0.6678, 0.3568], ["O", "9b", 0.1337, 0.4795, 0.8519], ["O", "9b", 0.1812, 0.694, 0.7436], ["O", "9b", 0.1636, 0.4886, 0.2412]], "relaxed_in": "r²SCAN", "starting_structure": "a calculated one from the Alexandria database", "slab": {"atoms": 72, "thickness_A": 13.8, "surface_cell": {"a": 8.31, "b": 8.31, "gamma": 118.9}}}, "ground_state": {"method": "r²SCAN", "program": "dft", "energy_above_hull_meV_per_atom": 70, "magnetic_order": "ferromagnetic", "kind_of_order_is_decided_in_this_method": false}, "notes_on_the_results": {"notes": ["The slab, or the cell that it's set against, may not have kept the crystal's state of spins and orbitals. So its figures are unreliable, and none is given as a value.", "The remaining notes are on the crystal's structure and ground state.", "The magnetic order is undecided, since the lowest states are too close to rank with confidence.", "The Ni and Fe ions lie on a symmetry axis and, by a rough count from the net moment, may have their d level partly filled, and no run started from a Jahn–Teller distortion that alternates from ion to ion. So r²SCAN could have missed a gap that needs such a distortion, or an order of the orbitals or charges.", "The ground state's Fermi level lies about 0.6 eV below a gap of about 0.4 eV, with 3 holes between them for every 36 atoms."], "on_the_method": {"known_error": "None applies, since it gives no value."}}, "run_times": {"this_property": ["The learned potential PET-OMat, first guess at the structure, which DFT may not use (36 atoms): 14 s on 4 vCPUs (AMD EPYC).", "The learned potential PET-OMat, screening and relaxations of candidate slabs, 4 runs: from 2.9 min (at most 96 atoms, 1 face) to 18 min (at most 182 atoms, 12 faces) on 16 vCPUs (AMD EPYC), summing to 29 min.", "r²SCAN relaxation in a fixed cell, 5 runs (spin-polarised, cell with vacuum): from 10 min (72 atoms, 25 k-points, 8 steps) to 57 min (144 atoms, 12 k-points, 21 steps) on 16 vCPUs (Intel Xeon), summing to 2.0 h.", "r²SCAN single point, 8 runs (spin-polarised): from 7.0 min (36 atoms, 490 k-points) to 28 min (144 atoms, 20 k-points, cell with vacuum) on 16 vCPUs (Intel Xeon), summing to 1.7 h.", "r²SCAN single point with band energies (72 atoms, 49 k-points, bands at 20 k-points, spin-polarised, cell with vacuum): 9.5 min on 16 vCPUs (Intel Xeon).", "Together these used 70 vCPU-hours.", "These runs were for 5 cuts of its faces together."]}}